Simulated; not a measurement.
{"formula": "Ni3Pt4", "space_group": "R3", "property": "electric field gradients and quadrupole couplings", "method": {"name": "r²SCAN", "program": "our DFT code", "known_error": "These runs use our DFT code's usual PAW data, as the ground state did."}, "notes": ["The gradients are for atoms at rest. Vzz is the tensor's principal value of largest size. A coupling is the size of eQVzz/h, for the isotope's tabulated quadrupole moment Q (Stone, IAEA, INDC(NDS)-0833, 2021). A site's number counts its element's sites in the structure's order.", "Spin–orbit coupling is left out, which can move the gradients at and beside Pt. In our tests it moved some heavy elements' by next to nothing, and Bi's in Bi₂Se₃ by over half.", "The gradients are those of the magnetic state, whose order, uneven filling of the orbitals or slight distortion can give a site a gradient or an asymmetry that the structure's symmetry forbids. Where it makes a site's atoms differ, the largest is given. An NQR line leaves out the hyperfine field of that order, which would split it.", "The remaining notes are on the crystal's structure and ground state.", "r²SCAN can give a metal moments that are too large, or that the real one lacks, and can choose the wrong order."], "caution": "Some of these results are doubtful; see the notes after them.", "structure": {"cell": {"a": 7.074, "c": 6.581}, "sites": [["Ni", "9b", 0.0479, 0.2365, 0], ["Pt", "3a", 0, 0, 0.3213], ["Pt", "9b", 0.138, 0.7096, 0.3382]], "relaxed_in": "r²SCAN", "starting_structure": "a calculated one from the Alexandria database"}, "values": {"sites": {"Ni": {"Vzz_1e21_V_per_m2": 1.61, "asymmetry": 0.34, "isotope": "61Ni", "quadrupole_coupling_size_MHz": 6.31, "highest_NQR_line_MHz": 3.21}, "Pt1": {"Vzz_1e21_V_per_m2": 1.79, "asymmetry": 0.0, "Vzz_axis": "along c"}, "Pt2": {"Vzz_1e21_V_per_m2": 4.38, "asymmetry": 0.66, "Vzz_axis": "at 42° to its shortest bond (to Ni)"}}}, "ground_state": {"method": "r²SCAN", "program": "our DFT code", "energy_above_hull_meV_per_atom": 47, "magnetic_order": "ferromagnetic"}, "notes_on_the_results": {"notes": ["By Löwdin's projections in our DFT code, Pt1's d orbitals hold 9.02 electrons, and dxy + dx²−y² − (dxz + dyz)/2 − dz² is −0.02, with z along the axis of Vzz; Pt2's d orbitals hold 9.01 electrons, and dxy + dx²−y² − (dxz + dyz)/2 − dz² is −0.05, with z along the axis of Vzz. These counts move charge from anions to cations, so they compare only between sites with like neighbours, and to about 0.03 electron. A positive imbalance makes Vzz more positive, but uneven p orbitals, which aren't counted, often outweigh it.", "The gradient at Pt1 and Pt2 is what is left of large parts that cancel.", "The gradient at Ni is less sure than the known error says. In our repeats of gradients over 0.3 × 10²¹ V/m² that passed our other checks, our DFT code's and VASP's sizes differed by over a quarter at 17 of 48 sites of Ni, against 4% of the sites of most other elements.", "At Ni, a coarser mesh of k-points may change the gradient by up to a quarter, or by 0.04 × 10²¹ V/m² where it is small.", "We haven't compared a gradient at Pt1 and Pt2 with measurement, so the known error doesn't cover it."]}, "run_times": {"this_property": ["Our DFT code, r²SCAN single point with electric field gradients (7 atoms, 4,914 k-points, spin-polarised): 8.0 min on 60 vCPUs (Intel Xeon).", "Our DFT code, r²SCAN single point with electric field gradients on a coarser k-mesh as a check (7 atoms, 2,380 k-points, spin-polarised): 5.2 min on 16 vCPUs (Intel Xeon).", "Our DFT code, r²SCAN single point (7 atoms, 1,008 k-points, spin-polarised): 3.8 min on 16 vCPUs (AMD EPYC).", "Together these used 10 vCPU-hours."]}}